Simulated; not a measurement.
{"formula": "CdSe", "space_group": "F-43m", "property": "point defect", "of": {"defect": "Se on Cd's site"}, "method": {"name": "HSE06 supercell at one k-point, with the atoms held where r²SCAN+rVV10 left them after a search in PBEsol, and corrected for its size", "program": "VASP 6.6.1, with our DFT code for the band gap and the permittivities, and pydefect 0.10.1 for the correction", "known_error": "This sort of defect wasn't checked systematically, but donors' levels deeper than 0.1 eV were 0.3 eV from measured ones on average, and anion vacancies' 0.5 eV."}, "notes": ["Charges from +4 to −2 were calculated, in a supercell of 54 atoms whose images lie 12.9 Å apart. There, at one mean-value k-point, away from Γ, VASP relaxed 24 defect structures with PBEsol, and then, with r²SCAN+rVV10, the best at each charge that the defect held. A relaxation stops, often at its first step in the second functional, once it is predicted to gain under 4 meV more in the first or 8 meV in the second, and that gain is counted. One that runs out of steps may have up to 50 meV left. The size correction (after Kumagai and Oba) uses a static permittivity of 9.9."], "caution": "Some of these results are doubtful; see the notes after them.", "values": {"host_band_gap_eV": 1.52, "stable_charges": [2, 1, 0], "transition_levels": [{"charges": "+2/+1", "above_valence_band_eV": 0.2, "below_conduction_band_eV": 1.32}, {"charges": "+1/0", "above_valence_band_eV": 0.54, "below_conduction_band_eV": 0.98}]}, "structure": {"cell": {"a": 6.101}, "sites": [["Cd", "4a", 0, 0, 0], ["Se", "4c", 0.25, 0.25, 0.25]], "relaxed_in": "r²SCAN+rVV10", "starting_structure": "a calculated one from the Materials Project"}, "ground_state": {"method": "r²SCAN+rVV10", "program": "our DFT code", "energy_above_hull_meV_per_atom": 0, "magnetic_order": "none"}, "notes_on_the_results": {"notes": ["VASP then ran HSE06 on five of the defect's structures and on the perfect cell, with the atoms held. Those are the states that were stable in r²SCAN or might become so, and the hybrid hasn't tested any other charge. The valence-band top is the perfect cell's highest level, moved by r²SCAN's step from its k-point to the true top, and the gap of 1.5 eV is HSE06's by our DFT code.", "As the Fermi level rises through the gap, the defect's charge goes from +2 to +1, then 0. (+2/+1) lies 0.20 eV above the valence-band top and 1.32 eV below the conduction-band bottom. (+1/0) lies 0.54 eV above the valence-band top and 0.98 eV below the conduction-band bottom. No negative state was found to be stable in the gap (though the crossing (0/−1) lies only 0.08 eV inside the conduction band).", "Counting from the valence-band top, the study from r²SCAN+rVV10's energies, in the same gap, has (+2/+1) at 0.12 eV; (+1/0) at 0.52 eV; (0/−1) at 1.41 eV; (−1/−2) at 1.51 eV.", "At a charge of +2, it has 4 Se at 2.50 to 2.70 Å, where Cd had 4 Se at 2.64 Å. At a charge of +1, with one unpaired electron and 85% of the atoms' spin on two Se, it has 3 Se at 2.50 to 2.63 Å, where Cd had 4 Se at 2.64 Å, and lies 0.6 Å off the site. At a charge of 0, it has 3 Se at 2.52 to 2.62 Å, where Cd had 4 Se at 2.64 Å, and lies 0.9 Å off the site.", "That near the valence-band top, and at so high a charge, (+2/+1) may not lie in the gap at all, given the error of the correction for the cell's size.", "Places off the site weren't searched at a charge of +4, and so small an ion may lie lower at one. Only the nearest neighbours are listed, so longer bonds may be left out.", "The remaining notes are on the crystal's structure and ground state.", "At its size, the gap in r²SCAN+rVV10 is typically 20 to 40% too narrow, by our tests, and can be under half the real one."]}, "run_times": {"this_property": ["Our DFT code, r²SCAN single point, 2 runs (2 atoms): 3 s (6×6×6 k-mesh) and 4 s (9×9×9 k-mesh) on 4 vCPUs (Intel Xeon).", "Our DFT code, r²SCAN single point with band energies, 3 runs (2 atoms): from 3 s (6×6×6 k-mesh, bands at 2 k-points) to 4 s (7×7×7 k-mesh, bands at 4 k-points) on 4 vCPUs, summing to 11 s.", "Our DFT code, HSE06 single point with band energies (2 atoms, 7×7×7 k-mesh, bands at 1 k-point): 12 s on 16 vCPUs (AMD EPYC).", "Our DFT code, r²SCAN DFPT Γ-point phonons, permittivity and Born charges with their ground state (2 atoms, 7×7×7 k-mesh, 10×10×10 k-mesh for the density and further k-points of its own for the field's response): 19 s on 4 vCPUs (AMD EPYC).", "pydefect, finite-size charge corrections, 27 runs: 2 to 3 s each on 4 vCPUs, summing to 64 s.", "Its runs, timed or not, include those on the perfect crystal, and the semilocal search for the defect's structures."]}}